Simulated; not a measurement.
{"formula": "ThAu2P2", "space_group": "P-3m1", "property": "spin–orbit splittings at the band edges", "method": {"name": "r²SCAN with spin–orbit coupling", "program": "dft", "known_error": "In our tests on 11 semiconductors with no atom heavier than tellurium, r²SCAN's split-off energies were typically 5% under the measured ones (in Carrier and Wei, arXiv:cond-mat/0403409), while its gaps are usually too narrow, and its spin splittings have had only one test against measurement (Sakano et al., arXiv:1205.3005)."}, "notes": ["The bands, and so the gap, were made self-consistent with spin–orbit coupling, with no atom moved.", "The crystal has an inversion, which with time reversal keeps every level twofold, so no band's spins are split."], "caution": "The crystal's structure or ground state is in some doubt; see the notes after the results.", "structure": {"cell": {"a": 4.227, "c": 6.735}, "sites": [["Th", "1a", 0, 0, 0], ["Au", "2d", "1/3", "2/3", 0.3317], ["P", "2d", "1/3", "2/3", 0.751]], "relaxed_in": "r²SCAN", "starting_structure": "a guess, made by putting other elements into another crystal's structure, and relaxing or resizing it with learned potentials"}, "values": {"r²SCAN_gap_without_the_coupling_eV": 0.41, "r²SCAN_gap_with_the_coupling_eV": 0.36, "valence_top_at": "Γ", "conduction_bottom_at": "L", "valence_spin_splitting_meV": 0, "valence_spin_splitting_coefficient_α_eV_Å": 0, "conduction_spin_splitting_meV": 0, "conduction_spin_splitting_coefficient_α_eV_Å": 0}, "ground_state": {"method": "r²SCAN", "program": "dft", "energy_above_hull_meV_per_atom": 56, "magnetic_order": "none"}, "notes_on_the_results": {"notes": ["Without the coupling, neither edge is a threefold level that lies clear of the other bands, so no split-off energy is given.", "The remaining notes are on the crystal's structure and ground state.", "In r²SCAN, a gap as narrow as this crystal's is often half the real one, or less."]}, "run_times": {"this_property": ["r²SCAN+SOC single point with band energies (5 atoms, 196 k-points, with a search for the band edges over many further k-points): 8 s on 16 vCPUs (Intel Xeon)."]}}